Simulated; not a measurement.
{"formula": "Sr2SiO4", "space_group": "Pnma", "property": "pair of antisites", "of": {"defect": "Si and Sr on each other's sites", "charge": 0}, "method": {"name": "r²SCAN supercell, relaxed in a fixed cell", "program": "dft", "known_error": "It wasn't checked against measurement; in seven tests a larger cell changed it by up to 0.34 eV, and may change it by more where the two atoms aren't neighbours or leave their sites."}, "notes": ["Only the neutral defect was calculated, though in a crystal with a gap a charged one may cost less.", "An element's sites are numbered in the order in which the structure lists them.", "The remaining notes are on the crystal's structure and ground state.", "A real form can lie above another if it is made at high pressure or temperature. DFT can also misrank two forms, as r²SCAN puts rutile above anatase, and hcp Co above bcc.", "The gap in r²SCAN is typically 20 to 30% too narrow, by our tests."], "caution": "The crystal's structure or ground state is in some doubt; see the notes after the results.", "structure": {"cell": {"a": 7.075, "b": 5.603, "c": 9.818}, "sites": [["Sr", "4c", 0.0036, 0.25, 0.1964], ["Sr", "4c", 0.3449, 0.25, 0.925], ["Si", "4c", 0.2788, 0.25, 0.5796], ["O", "4c", 0.0072, 0.25, 0.9262], ["O", "4c", 0.1838, 0.25, 0.4263], ["O", "8d", 0.1986, 0.0121, 0.6553]], "relaxed_in": "r²SCAN", "starting_structure": "a calculated one from the Materials Project"}, "values": {"energy_to_exchange_two_nearby_atoms_eV": null}, "ground_state": {"method": "r²SCAN", "program": "dft", "energy_above_hull_meV_per_atom": 6, "magnetic_order": "none"}, "notes_on_the_results": {"notes": ["Its energy isn't settled. Of the 57 atoms over 5.0 Å away, it moves 2 by more than the 0.5 Å that is allowed. The largest such move is O's 0.59 Å, so the supercell may be too small for it, or the crystal unstable. The crystal itself has a lower form, into which the defect lets it relax. With both atoms back on their own sites, the supercell of 112 atoms relaxes to 2 meV per atom under the crystal, or 0.25 eV in all. There O has moved furthest, by 0.38 Å, and to within 0.1 Å the space group is P2_1. In a supercell of 112 atoms that repeats every 12.1 Å, the calculation gave 7.68 eV for the exchange of Si–Sr2 (3.30 Å). The swap is set against the supercell relaxed without it, which lies 0.25 eV under the undistorted crystal. A lone swap's energy in this crystal may be very different, so nothing here counts as a value. A learned potential (PET-OMat) finds the crystal itself ready to distort, as DFT does, so DFT started from the undistorted crystal. Other minima weren't looked for, and one may be lower.", "The remaining notes are on the crystal's structure and ground state.", "The crystal lies 6 meV per atom above another structure of this formula, one from the Materials Project in space group P2_1/c."]}, "run_times": {"this_property": ["The learned potential PET-OMat, relaxations of a supercell with an antisite pair (112 atoms, 5 defect positions): 81 s on 16 vCPUs (Intel Xeon).", "r²SCAN relaxation in a fixed cell, 7 runs (112 atoms, 4 k-points): from 37 s (6 steps) to 3.0 min (spin-polarised, 11 steps) on 16 vCPUs (AMD EPYC), summing to 13 min.", "r²SCAN single point, 12 runs (112 atoms): from 50 s (4 k-points, spin-polarised) to 1.7 min (16 k-points) on 16 vCPUs (AMD EPYC), summing to 14 min.", "r²SCAN single point, 2 runs (28 atoms): 14 s (16 k-points) and 28 s (64 k-points) on 4 vCPUs (AMD EPYC).", "Together these used 7.7 vCPU-hours.", "Its runs, timed or not, include those on the perfect crystal."]}}